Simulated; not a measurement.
{"material": "amorphous SiO₂/largely crystalline HfO₂ with an oxide layer of 75% Te and 25% Zr", "family": "dipole layers between amorphous silica and largely crystalline hafnia", "design": {"dopant": "Te", "codopant": "Zr", "share": 25}, "added_cations_1e14_per_cm2": {"Te": 5.44, "Zr": 1.81}, "method": "Learned potentials made this structure. NEP89 quenched the two films, and PET-MAD relaxed them, and then, with every mass set to 25 u, melted the middle of the stack at 5000 K, held it at 3200 K for 4.5 ps, cooled it to 1400 K in 9 ps and then to 100 K, and relaxed it. r²SCAN at 500 eV (PAW, Γ point, dipole correction) then relaxed it for up to 12 steps, towards 0.12 eV/Å. Atoms tagged 0 stayed where the potentials put them, and those tagged 2 moved as one body. The undoped stacks' and crystalline oxides' values were calculated beforehand in the DFT code, with the same PAW files. A threshold shift is the vacuum step of a blank, which is the same stack with a layer of HfO₂, less this stack's.", "check_against_measurements": "This method missed its check: for six elements, differences between mean shifts were 0.32 V off, where 0.25 was allowed and predicting no change gives 0.44. That supports a large change's direction, and not its size. The other quantities are unchecked. No measured shift was compared for Te. No measured shift was compared for Zr.", "limits": "There is no silicon channel, gate metal or fixed charge, and the layer was put at the interface by hand. The potentials have no explicit long-range electrostatics. PET-MAD's energies favour large dipoles more than r²SCAN's do, so it probably exaggerates differences between layers. The slab's free faces can set its gap. The melt's height is fixed by an assumed volume for each oxide, which the added thickness mostly repeats.", "note": "This is one small glass. Its step scatters from glass to glass by 0.6 to 1.2 V, depending on the layer, so only the mean of many is a prediction. A state's shares are as the DFT code divides it among the atoms, and another division would give other shares.", "zero_of_the_shifts": "The blank only adds HfO₂ to HfO₂, which should shift nothing, yet its vacuum step lies 0.26 ± 0.05 V from that of the stack with no layer, for an unknown cause. So the zero of these shifts is unsure by about that much, and those from the blank were mostly more negative than the measured ones.", "threshold_shift_of_all_cells_V": {"mean": -0.697, "standard_error": 0.067, "cells": 126, "mean_from_the_stack_with_no_layer": -0.439}, "r2SCAN": {"vacuum_step_hafnia_less_silica_eV": -1.184, "slab_gap_eV": 3.963, "highest_filled_state_shares": {"O": 0.78, "Si": 0.03, "Hf": 0.0, "Zr": 0.01, "Te": 0.18}, "lowest_empty_state_shares": {"O": 0.44, "Si": 0.0, "Hf": 0.18, "Zr": 0.04, "Te": 0.34}, "threshold_shift_V": -0.234, "largest_force_left_eV_per_angstrom": 0.114, "dopants": {"Te": {"effective_coordination_number": 3.57, "oxygen_bond_angstrom": 1.949, "share_of_its_oxygens_on_Si": 0.19, "share_of_its_oxygens_on_Hf": 0.62}, "Zr": {"effective_coordination_number": 5.75, "oxygen_bond_angstrom": 2.084, "share_of_its_oxygens_on_Si": 0.33, "share_of_its_oxygens_on_Hf": 0.42}}, "Si_O_Si_bridges": 43, "oxygens_on_one_Si": 10, "O_O_bonds": 0}, "structure_from_the_learned_potentials": {"cell_angstrom": [10.5, 10.5, 30.0], "elements": "O O O O O O Si O O O O O Si Si O O Si O O Si O O Si Si O O O Si O Si Si O O O O O Si O O O Si O O Si Si Si O Si Si Si Si Si O O Si Si O O O O O Si O O Si O O O O O O O Hf O Hf Hf O Hf Hf Hf O Hf O O O O O O O Hf Hf O Hf Hf O O O O Hf O O O Hf O O O O Hf O O O O O Hf O O O Hf Hf Hf O Hf O O O Hf Hf O O O O O O O O O O Hf Hf O O O Hf O O O Zr O O O O Te O O O O O Te O Te O Te Te Te O Zr O O", "tags": "110111010000111101000011111101010110011010100010111110011111100110000001211121212222122121212111212211212112111221112111122221221122122221211122111111111111111111111111", "positions_angstrom": [[10.21, 7.458, 12.67], [4.2, 7.1, 13.655], [5.738, 10.232, 6.344], [2.133, 5.724, 12.805], [1.901, 8.198, 13.971], [4.394, 1.846, 10.381], [6.43, 6.566, 7.573], [8.913, 6.238, 16.803], [1.25, 0.537, 7.458], [0.655, 1.933, 5.337], [3.642, 8.702, 6.783], [6.142, 5.999, 9.094], [3.697, 3.365, 15.749], [4.781, 6.231, 9.936], [10.064, 1.29, 9.106], [6.009, 3.668, 10.921], [0.728, 7.141, 7.974], [2.172, 1.953, 9.517], [9.621, 7.134, 5.427], [8.644, 1.46, 8.312], [10.139, 5.967, 7.731], [3.02, 0.403, 5.665], [2.681, 4.295, 13.302], [0.858, 3.203, 15.287], [6.381, 5.532, 13.204], [7.087, 1.393, 11.775], [0.395, 9.374, 11.116], [0.266, 8.252, 13.956], [0.461, 9.756, 5.232], [5.647, 6.961, 12.895], [0.999, 1.764, 8.494], [8.183, 6.429, 11.6], [2.16, 6.698, 7.321], [1.184, 7.615, 9.461], [3.966, 4.794, 10.018], [4.944, 6.432, 6.858], [1.363, 0.512, 5.841], [7.846, 2.43, 9.421], [9.004, 9.379, 16.856], [7.773, 0.113, 8.086], [3.382, 0.861, 9.597], [8.379, 9.39, 5.915], [4.783, 3.747, 16.863], [7.14, 9.61, 6.972], [4.124, 10.233, 6.722], [3.674, 7.267, 7.493], [4.235, 2.066, 14.887], [10.28, 2.947, 6.322], [1.752, 8.757, 10.523], [7.913, 5.249, 12.666], [2.752, 7.216, 12.974], [7.363, 2.758, 10.982], [10.385, 7.193, 15.175], [0.056, 8.493, 7.378], [9.87, 8.713, 5.925], [4.434, 3.433, 10.844], [5.406, 6.302, 16.883], [2.667, 7.912, 11.545], [3.546, 3.49, 12.203], [7.158, 9.308, 18.816], [8.238, 3.804, 11.946], [9.252, 5.818, 6.375], [8.962, 2.128, 6.86], [5.186, 6.876, 11.332], [9.572, 5.749, 15.397], [9.746, 4.379, 5.731], [3.961, 7.389, 9.088], [6.796, 8.162, 7.636], [7.65, 5.815, 6.78], [4.055, 0.388, 8.215], [0.745, 3.134, 7.637], [2.754, 9.995, 10.167], [5.16, 6.616, 23.238], [5.2, 7.011, 21.225], [8.682, 0.302, 19.271], [6.816, 8.217, 20.623], [5.159, 2.732, 24.711], [5.166, 0.084, 18.759], [3.41, 4.028, 24.341], [9.236, 0.352, 15.563], [1.66, 2.732, 24.714], [6.911, 9.279, 24.339], [10.41, 0.249, 22.953], [6.91, 2.778, 22.757], [8.658, 9.359, 20.831], [5.162, 7.984, 24.709], [5.16, 10.424, 24.763], [8.374, 1.441, 17.354], [3.408, 2.777, 22.756], [1.769, 5.584, 19.314], [3.41, 9.278, 24.339], [6.465, 8.264, 13.307], [6.908, 4.028, 24.341], [10.471, 2.922, 20.624], [2.987, 9.259, 18.624], [1.696, 4.07, 20.848], [3.41, 0.25, 22.949], [3.456, 1.295, 19.168], [8.658, 6.614, 23.239], [10.413, 8.028, 22.753], [1.73, 9.376, 20.89], [10.489, 9.484, 18.997], [10.41, 9.276, 24.34], [10.414, 4.464, 19.137], [3.411, 5.501, 22.952], [8.581, 6.764, 21.045], [5.086, 1.742, 21.206], [1.66, 6.614, 23.237], [1.675, 1.573, 21.082], [2.18, 3.022, 16.256], [3.134, 4.159, 18.823], [8.66, 7.983, 24.71], [8.66, 10.425, 24.768], [6.773, 2.782, 20.626], [5.205, 4.12, 20.355], [5.653, 1.216, 17.146], [10.411, 2.776, 22.759], [1.659, 0.276, 19.463], [10.416, 8.312, 20.704], [3.438, 2.91, 20.56], [5.078, 9.398, 20.461], [5.161, 1.365, 23.238], [3.411, 8.027, 22.754], [1.66, 5.174, 24.764], [5.16, 5.174, 24.766], [4.946, 5.08, 18.499], [1.66, 1.364, 23.241], [8.661, 2.733, 24.714], [7.569, 0.472, 14.586], [3.651, 6.585, 19.221], [8.656, 5.174, 24.767], [6.908, 5.5, 22.951], [1.646, 6.841, 20.979], [6.914, 8.029, 22.753], [1.66, 7.982, 24.708], [6.912, 0.252, 22.951], [1.661, 10.423, 24.766], [3.512, 8.057, 20.614], [10.409, 4.028, 24.343], [1.252, 9.214, 16.582], [10.176, 9.688, 14.237], [8.738, 1.58, 21.012], [8.662, 1.365, 23.242], [10.408, 5.5, 22.953], [8.752, 5.329, 14.09], [6.561, 6.839, 19.036], [6.825, 10.258, 12.916], [1.602, 6.83, 17.613], [8.235, 9.418, 11.696], [3.562, 4.551, 14.647], [8.558, 4.048, 20.772], [8.752, 5.476, 19.446], [0.118, 4.569, 15.734], [6.829, 3.655, 18.483], [0.022, 1.505, 19.14], [6.792, 1.14, 19.483], [1.428, 3.359, 13.753], [6.872, 2.583, 16.852], [10.423, 1.93, 15.379], [6.588, 7.75, 17.272], [4.75, 10.492, 13.166], [9.294, 8.044, 11.068], [2.946, 8.376, 16.836], [3.329, 0.51, 14.224], [5.102, 8.925, 17.486], [10.299, 7.939, 17.303], [3.641, 10.062, 15.806], [10.146, 6.957, 19.178]]}, "structure_after_r2SCAN": {"cell_angstrom": [10.5, 10.5, 30.0], "elements": "O O O O O O Si O O O O O Si Si O O Si O O Si O O Si Si O O O Si O Si Si O O O O O Si O O O Si O O Si Si Si O Si Si Si Si Si O O Si Si O O O O O Si O O Si O O O O O O O Hf O Hf Hf O Hf Hf Hf O Hf O O O O O O O Hf Hf O Hf Hf O O O O Hf O O O Hf O O O O Hf O O O O O Hf O O O Hf Hf Hf O Hf O O O Hf Hf O O O O O O O O O O Hf Hf O O O Hf O O O Zr O O O O Te O O O O O Te O Te O Te Te Te O Zr O O", "tags": "110111010000111101000011111101010110011010100010111110011111100110000001211121212222122121212111212211212112111221112111122221221122122221211122111111111111111111111111", "positions_angstrom": [[10.28, 7.241, 12.716], [4.246, 6.868, 13.646], [5.738, 10.232, 6.344], [2.134, 5.498, 12.955], [1.954, 7.969, 14.025], [4.394, 1.795, 10.372], [6.43, 6.566, 7.573], [8.953, 5.884, 16.817], [1.25, 0.537, 7.458], [0.655, 1.933, 5.337], [3.642, 8.702, 6.783], [6.142, 5.999, 9.094], [3.698, 2.982, 15.8], [4.786, 6.217, 9.943], [10.064, 1.288, 9.098], [6.035, 3.563, 10.954], [0.728, 7.141, 7.974], [2.144, 1.854, 9.56], [9.621, 7.134, 5.427], [8.644, 1.46, 8.312], [10.139, 5.967, 7.731], [3.02, 0.403, 5.665], [2.706, 4.049, 13.383], [0.871, 2.86, 15.299], [6.432, 5.384, 13.175], [7.078, 1.244, 11.798], [0.479, 9.232, 11.25], [0.32, 7.966, 14.044], [0.461, 9.756, 5.232], [5.701, 6.816, 12.895], [0.999, 1.764, 8.494], [8.268, 6.277, 11.61], [2.16, 6.698, 7.321], [1.196, 7.596, 9.461], [4.003, 4.765, 10.07], [4.944, 6.432, 6.858], [1.363, 0.512, 5.841], [7.831, 2.368, 9.44], [9.05, 9.029, 16.966], [7.773, 0.113, 8.086], [3.381, 0.787, 9.622], [8.379, 9.39, 5.915], [4.761, 3.284, 16.958], [7.14, 9.61, 6.972], [4.124, 10.233, 6.722], [3.674, 7.267, 7.493], [4.25, 1.679, 14.966], [10.28, 2.947, 6.322], [1.815, 8.647, 10.584], [7.966, 5.087, 12.656], [2.781, 6.987, 13.007], [7.365, 2.621, 11.012], [10.479, 6.862, 15.23], [0.056, 8.493, 7.378], [9.87, 8.713, 5.925], [4.458, 3.371, 10.862], [5.36, 5.819, 17.01], [2.677, 7.681, 11.567], [3.587, 3.373, 12.226], [7.178, 8.739, 18.896], [8.277, 3.64, 11.949], [9.252, 5.818, 6.375], [8.962, 2.128, 6.86], [5.255, 6.85, 11.328], [9.621, 5.438, 15.404], [9.746, 4.379, 5.731], [3.961, 7.389, 9.088], [6.796, 8.162, 7.636], [7.65, 5.815, 6.78], [4.055, 0.388, 8.215], [0.745, 3.134, 7.637], [2.825, 9.893, 10.235], [5.134, 6.054, 23.329], [5.179, 6.471, 21.316], [8.664, -0.242, 19.348], [6.798, 7.681, 20.72], [5.133, 2.17, 24.802], [5.126, -0.413, 18.862], [3.383, 3.466, 24.432], [9.237, 0.025, 15.664], [1.634, 2.17, 24.805], [6.885, 8.717, 24.43], [10.384, -0.313, 23.044], [6.883, 2.216, 22.848], [8.64, 8.823, 20.933], [5.136, 7.422, 24.8], [5.133, 9.862, 24.854], [8.35, 1.021, 17.461], [3.382, 2.215, 22.848], [1.758, 5.06, 19.401], [3.384, 8.716, 24.43], [6.522, 8.093, 13.365], [6.881, 3.466, 24.432], [10.443, 2.387, 20.715], [3.006, 8.751, 18.727], [1.675, 3.541, 20.941], [3.384, -0.312, 23.041], [3.425, 0.778, 19.264], [8.632, 6.052, 23.33], [10.387, 7.467, 22.844], [1.715, 8.836, 20.989], [10.479, 8.957, 19.119], [10.384, 8.714, 24.431], [10.404, 3.955, 19.234], [3.385, 4.939, 23.043], [8.562, 6.201, 21.128], [5.061, 1.19, 21.286], [1.633, 6.052, 23.328], [1.645, 1.036, 21.175], [2.174, 2.657, 16.283], [3.119, 3.64, 18.924], [8.634, 7.421, 24.801], [8.633, 9.863, 24.859], [6.749, 2.236, 20.719], [5.177, 3.582, 20.473], [5.633, 0.727, 17.267], [10.384, 2.214, 22.85], [1.636, -0.258, 19.563], [10.395, 7.768, 20.803], [3.414, 2.381, 20.658], [5.073, 8.857, 20.539], [5.135, 0.803, 23.33], [3.385, 7.465, 22.846], [1.633, 4.612, 24.856], [5.133, 4.612, 24.857], [4.933, 4.569, 18.615], [1.633, 0.802, 23.332], [8.635, 2.171, 24.805], [7.583, 0.242, 14.675], [3.622, 6.058, 19.331], [8.63, 4.612, 24.858], [6.882, 4.938, 23.043], [1.608, 6.299, 21.063], [6.887, 7.467, 22.845], [1.633, 7.42, 24.799], [6.886, -0.31, 23.042], [1.634, 9.862, 24.858], [3.499, 7.528, 20.714], [10.382, 3.466, 24.434], [1.278, 8.822, 16.724], [10.191, 9.376, 14.359], [8.722, 1.044, 21.1], [8.636, 0.804, 23.333], [10.381, 4.938, 23.044], [8.797, 5.11, 14.083], [6.542, 6.322, 19.127], [6.858, 10.092, 12.963], [1.594, 6.423, 17.742], [8.322, 9.256, 11.821], [3.602, 4.206, 14.736], [8.536, 3.522, 20.84], [8.742, 4.949, 19.518], [0.137, 4.234, 15.726], [6.771, 3.117, 18.589], [0.005, 0.98, 19.227], [6.782, 0.579, 19.593], [1.478, 3.049, 13.781], [6.823, 2.099, 16.94], [10.418, 1.602, 15.428], [6.555, 7.25, 17.372], [4.77, 10.198, 13.232], [9.375, 7.903, 11.15], [2.93, 7.922, 16.925], [3.352, 0.114, 14.329], [5.102, 8.443, 17.581], [10.283, 7.53, 17.405], [3.677, 9.64, 15.881], [10.082, 6.452, 19.246]]}, "run_times": ["melt and quench of 2 cells with the learned potential PET-MAD, 64 runs (168 atoms): 2,189 to 7,628 s each on 4 vCPUs (AMD EPYC, Intel Xeon).", "r²SCAN relaxation, 128 runs (168 atoms): 124 to 956 s each on 16 vCPUs (AMD EPYC, Intel Xeon).", "HSE06 single point, 3 runs (168 atoms): 392 to 545 s each on 16 vCPUs (AMD EPYC)."]}